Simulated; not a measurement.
{"formula": "Ni2Pd6Au", "space_group": "C2/m", "property": "magnetic moments under pressure", "method": {"name": "r²SCAN, from cells of slightly less and more volume with the shape and atoms relaxed, at 0 K", "program": "dft", "known_error": "In our tests of r²SCAN on three strongly magnetic metals, the net moment's fall with pressure was within 12% of the measured one in two of them, but three times too small in YFe₂, and in 29 crystals whose d ln m/d ln V was 1 or more, another meta-GGA found no magnetic order in half, and typically differed by a factor of two in the rest."}, "notes": ["The values leave out spin–orbit coupling.", "The remaining notes are on the crystal's structure and ground state.", "r²SCAN can give a metal moments that are too large, or that the real one lacks, and can choose the wrong order."], "caution": "Some of these results are doubtful; see the notes after them.", "structure": {"cell": {"a": 8.74, "b": 3.907, "c": 8.145, "beta": 110.64}, "sites": [["Ni", "4i", 0.3421, 0, 0.443], ["Pd", "4i", 0.0198, 0, 0.3481], ["Pd", "4i", 0.3151, 0, 0.7539], ["Pd", "4i", 0.3395, 0, 0.1218], ["Au", "2a", 0, 0, 0]], "relaxed_in": "r²SCAN", "starting_structure": "a calculated one from the Alexandria database"}, "values": {"log_moment_slope_with_log_volume": 0.13, "hydrostatic_bulk_modulus_GPa": 173}, "ground_state": {"method": "r²SCAN", "program": "dft", "energy_above_hull_meV_per_atom": 15, "magnetic_order": "ferromagnetic"}, "notes_on_the_results": {"notes": ["With 2% less and more volume (steps of 0.02 in ln V), and the shape and atoms relaxed, in the same magnetic order, the pressure changes by +3.66 and −3.28 GPa, which is a bulk modulus of 173 GPa. Each 1% of volume changes a by 0.33%, b by 0.30% and c by 0.34%, and the angles too.", "The integral of the spin density's size, which is 0.46 μB per atom, changes by −0.28% when squeezed and by +0.25% when stretched, so d ln m/d ln V is 0.13. The net moment changes by −0.007 and +0.006 μB per formula unit.", "Its elastic constants didn't settle whether the structure is mechanically stable, and these results are for it with its symmetry kept."]}, "run_times": {"this_property": ["r²SCAN relaxation in a fixed cell, 9 runs (9 atoms, 675 k-points, spin-polarised): from 30 s (1 step) to 1.7 min (3 steps) on 16 vCPUs, summing to 11 min."]}}